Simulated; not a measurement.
{"formula": "Na3TlO2", "space_group": "Pnma", "property": "relaxed structure and formation energy", "method": {"name": "r²SCAN", "program": "dft", "known_error": "On oxides and halides in our tests, it missed measured formation enthalpies by 0.07 eV per atom and volumes by 1% on average. Its competing phases and elements may have used any of our builds. Put on one zero, their energies agreed within 0.13 meV per atom in nine of ten, but about one magnetic run in fifty ended in another state."}, "notes": ["A learned potential took the relaxation's first steps, and DFT finished it. No distortion of lower symmetry was looked for, except any that an order of spins or orbitals brings, so the crystal may be unstable against one.", "The values with spin–orbit coupling rest on a further run, with no atom moved. All the others leave it out.", "The hull is built from a list of measured and predicted phases of these elements, in the same method. Most of those were relaxed by a learned potential and then loosely by DFT, which in a few left the potential's cell as it was.", "Without spin–orbit coupling, which lowers free atoms of Tl, Pb, Bi and Po, the cohesive energy is too high.", "A label such as Na1 counts that element's sites, in the structure's order.", "The formation energy is relative to bcc Na, hcp Tl and O₂ molecules.", "Our list of phases has no other structure of this formula, so none was compared.", "The gap in r²SCAN is typically 20 to 30% too narrow, by our tests."], "structure": {"cell": {"a": 11.419, "b": 6.68, "c": 5.347}, "sites": [["Na", "4c", 0.0769, 0.25, 0.2528], ["Na", "8d", 0.1662, -0.0019, 0.7522], ["Tl", "4c", 0.4093, 0.25, 0.7401], ["O", "4a", 0, 0, 0], ["O", "4c", 0.2427, 0.25, 0.4916]], "relaxed_in": "r²SCAN", "before_relaxation": {"source": "a measured one from the Crystallography Open Database", "space_group": "Pnma", "cell": {"a": 11.456, "b": 6.707, "c": 5.368}, "sites": [["Na", "4c", 0.0782, 0.25, 0.2567], ["Na", "8d", 0.1663, 0.0005, 0.7505], ["Tl", "4c", 0.4095, 0.25, 0.7349], ["O", "4a", 0, 0, 0], ["O", "4c", 0.2442, 0.25, 0.4918]]}}, "values": {"formation_energy_eV_per_atom": -1.248, "energy_above_hull_meV_per_atom": 0, "cohesive_energy_eV_per_atom": 3.08, "band_gap_eV": 2.27, "gap_is_direct": false, "least_direct_gap_eV": 2.67, "density_g_per_cm3": 4.97, "volume_Å3_per_atom": 17.0, "magnetic_order": "none", "formation_energy_with_spin_orbit_eV_per_atom": -1.24, "band_gap_with_spin_orbit_eV": 2.22, "least_direct_gap_with_spin_orbit_eV": 2.6, "dimensions_of_bonding": 3, "is_polar": false, "nearest_neighbours_Å": {"Na–O": 2.28, "Tl–O": 2.32}, "neighbours": {"Na1": "3 O (1 at 2.28 and 2 at 2.32 Å) [NaO₃, with angles of 92 and 130°]", "Na2": "3 O (1 at 2.31, 1 at 2.34 and 1 at 2.35 Å) [NaO₃, with angles of 93, 130 and 132°]", "Tl": "3 O (1 at 2.32 and 2 at 2.35 Å) [TlO₃ trigonal pyramid]", "O1": "4 Na (2 at 2.31 and 2 at 2.32 Å) and 2 Tl at 2.35 Å [ONa₄Tl₂ octahedron, angles 87 to 93°]", "O2": "5 Na (1 at 2.28, 2 at 2.34 and 2 at 2.35 Å) and 1 Tl at 2.32 Å [ONa₅Tl octahedron, angles 87 to 94°]"}, "shortest_distances_of_other_pairs_Å": {"Na–Tl": 3.21, "Na–Na": 3.23}, "lowest_mixture_of_other_formulas": [{"formula": "Na2O", "space_group": "Fm-3m", "share_of_atoms": 0.5, "formation_energy_eV_per_atom": -1.356, "structure_is_from": "the Materials Project"}, {"formula": "NaTlO", "space_group": "C2/m", "share_of_atoms": 0.5, "formation_energy_eV_per_atom": -1.078, "structure_is_by_analogy": true}], "energy_above_that_mixture_meV_per_atom": -31}, "measured": ["Measured at an unlisted temperature: a = 11.456 Å, b = 6.707 Å and c = 5.368 Å (Wagner and Hoppe, Journal of the Less-Common Metals 120, 225, 1986; COD 1530970). The relaxed volume is 1.1% smaller. In the measured cell, the relaxed fractional coordinates put every atom within 0.03 Å of its measured place.", "Measured: volume 17.18 Å³/atom (diffraction)."], "notes_on_the_results": {"notes": ["Through its 3 O, Na1 shares an edge with 1 Tl, and corners with 10 Na (Na–O–Na 88 to 180°) and 3 Tl. Through its 3 O, Na2 shares an edge with 1 Tl, and corners with 11 Na (Na–O–Na 88 to 180°) and 2 Tl. Through its 3 O, Tl shares edges with 3 Na, and corners with 7 Na and 2 Tl (Tl–O–Tl 180°).", "The relaxed crystal is itself among the listed phases, one from the Materials Project, and the Materials Project or the COD lists a sample in its space group.", "No moments survive from a start with parallel spins.", "The band gap is indirect, from the zone-boundary point k = (0.5, 0, 0.5) to a point near k = (0, 0.31, 0). The least direct gap lies at a point near k = (0, 0.22, 0.02). Here k is in the reciprocal axes of the conventional cell."]}, "run_times": {"relaxation_and_ground_state": ["r²SCAN single point, 2 runs (24 atoms): 16 s (18 k-points) and 30 s (24 k-points, spin-polarised) on 4 vCPUs (AMD EPYC).", "r²SCAN single point (24 atoms, 108 k-points): 10 s on 16 vCPUs (AMD EPYC).", "r²SCAN relaxation (24 atoms, 24 k-points, 5 steps): 13 s on 16 vCPUs (AMD EPYC).", "r²SCAN single point with band energies, 3 runs (24 atoms, 24 k-points): from 7 s (bands at 18 k-points) to 11 s (bands at 54 k-points) on 16 vCPUs (AMD EPYC), summing to 27 s.", "r²SCAN+SOC single point with band energies (24 atoms, 18 k-points, bands at 16 k-points): 18 s on 16 vCPUs (AMD EPYC).", "Together these used 21 vCPU-minutes."]}}